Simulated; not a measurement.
{"formula": "Ba2HfZrS6", "space_group": "Fm-3m", "property": "Seebeck coefficient against doping and temperature", "of": {"carriers": "electrons"}, "method": {"name": "Boltzmann equation at a constant relaxation time, on HSE06's bands with spin–orbit coupling, as our own script fitted them to its levels and r²SCAN's", "program": "The DFT code and BoltzTraP2 26.3.1", "known_error": "In our tests on 16 doped crystals with gaps under 1 eV in r²SCAN, it missed 66 measured coefficients by 20 μV/K in the median, and nine in ten by under 70."}, "notes": ["BoltzTraP2 interpolated the bands from 91 k-points that symmetry leaves distinct, and misses further points near the edges by about 1 meV.", "Each mass is that of one parabolic band with as many electrons and the same conductivity or Seebeck coefficient.", "While one sign of carrier conducts, the coefficient depends on how the relaxation time changes with energy, and not on its length. The second set of values has scattering in proportion to the density of states, which in doped crystals missed measurements by more, nearly always falling short, and sometimes had the wrong sign.", "Doping only moves the Fermi level in the static crystal's bands, which is crude at 10²¹ per cm³. Phonon drag and polarons are left out, and whether the crystal can be so doped or so heated isn't calculated."], "caution": "Some of these results are doubtful; see the notes after them.", "values": {"net_doping_per_cm3": [1e+18, 1e+19, 1e+20, 1e+21], "seebeck_coefficient_microvolt_per_K": {"300 K": [-456, -266, -118, -35], "600 K": [-577, -381, -201, -66], "900 K": [-638, -444, -254, -92]}, "seebeck_coefficient_with_scattering_by_density_of_states_microvolt_per_K": {"300 K": [-367, -184, -62, -28], "600 K": [-486, -292, -128, -48], "900 K": [-558, -362, -182, -66]}, "conductivity_over_relaxation_time_1e18_per_ohm_m_s": {"300 K": [0.092, 0.92, 8.8, 79], "600 K": [0.087, 0.87, 8.5, 77], "900 K": [0.084, 0.84, 8.3, 75]}, "undoped_seebeck_coefficient_microvolt_per_K": {"600 K": -554, "900 K": -376}, "undoped_seebeck_coefficient_with_scattering_by_density_of_states_microvolt_per_K": {"600 K": -975, "900 K": -656}, "undoped_conductivity_over_relaxation_time_1e18_per_ohm_m_s": {"600 K": 6.9e-05, "900 K": 0.0081}, "undoped_carriers_of_each_sign_per_cm3": {"600 K": 600000000000000.0, "900 K": 7.1e+16}, "fermi_level_above_the_conduction_band_bottom_eV": {"300 K": [-0.06, 0.0, 0.1, 0.34], "600 K": [-0.2, -0.07, 0.07, 0.33], "900 K": [-0.36, -0.18, 0.02, 0.32]}, "conductivity_mass_in_electron_masses": {"300 K": [0.31, 0.31, 0.32, 0.36], "600 K": [0.32, 0.32, 0.33, 0.37], "900 K": [0.34, 0.34, 0.34, 0.38]}, "seebeck_mass_in_electron_masses": {"300 K": [0.74, 0.77, 0.95, 1.2], "600 K": [0.95, 0.97, 1.0, 1.1], "900 K": [1.1, 1.1, 1.1, 1.1]}, "highest_power_factor_over_relaxation_time_1e10_W_per_m_K2_s": {"300 K": 14, "600 K": 44, "900 K": 74}, "doping_at_that_power_factor_per_cm3": {"300 K": 5e+20, "600 K": 4e+20, "900 K": 5e+20}, "seebeck_coefficient_at_that_power_factor_microvolt_per_K": {"300 K": -60, "600 K": -116, "900 K": -142}, "with_a_coefficient_of_at_least_100_microvolt_per_K": {"highest_power_factor_over_relaxation_time_1e10_W_per_m_K2_s": {"300 K": 13}, "doping_at_that_power_factor_per_cm3": {"300 K": 1e+20}, "seebeck_coefficient_at_that_power_factor_microvolt_per_K": {"300 K": -100}}, "gap_of_these_bands_eV": 1.25}, "structure": {"cell": {"a": 9.99}, "sites": [["Ba", "8c", 0.25, 0.25, 0.25], ["Hf", "4a", 0, 0, 0], ["Zr", "4b", 0.5, 0.5, 0.5], ["S", "24e", 0.249, 0, 0]], "relaxed_in": "r²SCAN+rVV10", "starting_structure": "a calculated one from the Alexandria database"}, "ground_state": {"method": "r²SCAN+rVV10", "program": "dft", "energy_above_hull_meV_per_atom": 32, "magnetic_order": "none"}, "notes_on_the_results": {"notes": ["The bands are r²SCAN's, corrected by a fit to HSE06's own levels at 43 k-points. Near the edges the fit misses a point that is left out of it by about 1 meV, on average.", "The bands have a gap of 1.25 eV, against a gap of 0.82 eV in r²SCAN with spin–orbit coupling.", "Within 0.3 eV of their bottom, the conduction bands have minima at Γ (one valley, shared by 2 bands) and at Γ (one valley, 0.12 eV higher).", "The undoped values hang on the gap, and the coefficient above all on the assumption that electrons and holes have the same relaxation time. At 600 and 900 K they hold only for a perfect crystal, since a real one's defects can outnumber so few carriers. At 600 K the coefficient can be tens of μV/K off, since the sums count no state over 18 kT from the Fermi level. At 300 K the gap is too wide for the sums to give them.", "The highest power factor is sought among the dopings of 10¹⁷ to 10²¹ per cm³ that give the coefficient the carriers' own sign, and leave the Fermi level within 0.5 eV of the gap. At 300 K its coefficient is under 100 μV/K in size, so the carriers' own conduction of heat would leave a poor thermoelectric.", "The remaining notes are on the crystal's structure and ground state.", "At its size, the gap in r²SCAN+rVV10 is typically 20 to 40% too narrow, by our tests, and can be under half the real one."]}, "run_times": {"this_property": ["r²SCAN single point, 2 runs (10 atoms): 8 s (4×4×4 k-mesh) and 8 s (6×6×6 k-mesh) on 4 vCPUs (AMD EPYC).", "r²SCAN single point with band energies, 2 runs (10 atoms, 5×5×5 k-mesh): 10 s (bands at 2 k-points) and 12 s (bands at 29 k-points) on 4 vCPUs (AMD EPYC).", "r²SCAN+SOC single point with band energies, 3 runs (10 atoms, 4×4×4 k-mesh): from 10 s (bands at 16 k-points) to 20 s (bands at 50 k-points) on 16 vCPUs (Intel Xeon), summing to 44 s.", "r²SCAN+SOC single point with band energies (10 atoms, 4×4×4 k-mesh, bands at 3 k-points): 23 s on 4 vCPUs (Intel Xeon).", "Gaussian-process model of a hybrid's correction to the bands, 3 runs: 1 to 2 s each on 4 vCPUs (AMD EPYC), summing to 5 s.", "HSE06+SOC single point with band energies, 2 runs (10 atoms, 16 k-points, light settings): 57 s (bands at 18 k-points) and 62 s (bands at 22 k-points) on 16 vCPUs (AMD EPYC).", "BoltzTraP2, band interpolation and Boltzmann transport (10 atoms, 9 bands, 91 irreducible k-points): 6 s on 4 vCPUs (AMD EPYC).", "BoltzTraP2, band interpolation and search for valleys (10 atoms, 9 bands, 91 irreducible k-points): 3 s on 4 vCPUs (AMD EPYC).", "Together these used 48 vCPU-minutes."]}}